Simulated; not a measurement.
{"formula": "Sr3Au2Zn", "space_group": "Pnma", "property": "Bader charges", "method": {"name": "r²SCAN, with Bader's analysis of the density", "program": "our DFT code", "known_error": "In our tests on over 100 crystals, our DFT code's and VASP's mean charges of an element differed by 0.01 e in the median, and by about 0.3 e at most, in perchlorates, where our DFT code's match a calculation with all the electrons."}, "notes": ["Sites are numbered by element in the order of the structure's list, and are given only where an element's atoms differ by 0.05 e or more.", "A Bader charge is not an oxidation state: in a salt it's usually smaller, and in an alloy it also counts how the atoms share the space.", "Our own script averages the atoms' charges, and gives any maximum of the density on a bond between two like atoms of a non-metal or metalloid to those atoms.", "Electrons between the atoms, as in an electride, count as an atom's unless the density has a maximum there.", "The values leave out spin–orbit coupling."], "values": {"mean_charges_e": {"Sr": 1.29, "Au": -1.73, "Zn": -0.42}, "charges_of_unlike_sites_e": {"Au1": -1.8, "Au2": -1.67}, "mean_basin_volumes_Å3": {"Sr": 23.0, "Au": 43.9, "Zn": 25.4}}, "structure": {"cell": {"a": 12.565, "b": 4.469, "c": 12.977}, "sites": [["Sr", "4c", 0.0574, 0.25, 0.1221], ["Sr", "4c", 0.2035, 0.25, 0.8057], ["Sr", "4c", 0.3771, 0.25, 0.0591], ["Au", "4c", 0.3038, 0.25, 0.4841], ["Au", "4c", 0.4731, 0.25, 0.8152], ["Zn", "4c", 0.1243, 0.25, 0.3656]], "relaxed_in": "r²SCAN", "starting_structure": "a calculated one from the Alexandria database"}, "ground_state": {"method": "r²SCAN", "program": "our DFT code", "energy_above_hull_meV_per_atom": 4, "magnetic_order": "none"}, "run_times": {"this_property": ["Our DFT code, r²SCAN single point with Bader charges (24 atoms, 126 k-points): 37 s on 16 vCPUs (AMD EPYC)."]}}